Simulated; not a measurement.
{"formula": "Ba2SeS", "space_group": "R-3m", "property": "point defect", "of": {"defect": "interstitial Se"}, "method": {"name": "r²SCAN+rVV10 supercell at one k-point, searched from several starting structures in PBEsol, corrected for its size, and set against HSE06's band edges", "program": "VASP 6.6.1, with our DFT code for the band edges and the permittivity, and pydefect 0.10.1 for the correction"}, "notes": ["Charges from +2 to −2 were calculated, in a supercell of 48 atoms whose images lie 12.2 Å apart. There, at one mean-value k-point, away from Γ, VASP relaxed 24 defect structures with PBEsol, and then, with r²SCAN+rVV10, the best at each charge that the defect held. A relaxation stops, often at its first step in the second functional, once it is predicted to gain under 4 meV more in the first or 8 meV in the second, and that gain is counted. One that runs out of steps may have up to 50 meV left. The size correction (after Kumagai and Oba) uses a static permittivity of 12.3 to 12.4 by axis.", "The remaining notes are on the crystal's structure and ground state.", "The gap in r²SCAN+rVV10 is typically 20 to 30% too narrow, by our tests."], "caution": "Some of these results are doubtful; see the notes after them.", "values": {"host_band_gap_eV": 2.9, "stable_charges": [2, 0, -2], "transition_levels": [{"charges": "+2/0", "above_valence_band_eV": 0.64, "below_conduction_band_eV": 2.27}, {"charges": "0/-2", "above_valence_band_eV": 2.69, "below_conduction_band_eV": 0.21}], "formation_energy_with_fermi_level_at_valence_band_top_eV": {"+2": 0.38, "+1": 1.12, "0": 1.65, "-2": 7.04}, "formation_energy_with_fermi_level_in_mid_gap_eV": 1.65, "growth_for_these_energies": {"favours_the_defect": "most", "chemical_potentials_from_elements_at_0_K_eV": {"Se": -0.14}, "in_equilibrium_with": ["solid BaSe from the Materials Project", "solid BaSe₃ from the Materials Project"]}, "opposite_growth": {"chemical_potentials_from_elements_at_0_K_eV": {"Se": -4.79}, "in_equilibrium_with": ["elemental Ba", "solid BaSe from the Materials Project"], "adds_to_formation_energy_eV": 4.65}, "capture_of_a_carrier": {"charge_before": 2, "captures": "electron", "zero_phonon_line_eV": 2.16, "relaxation_energy_eV": 1.2, "mean_phonon_energy_meV": 18, "huang_rhys_factor": 66.8, "classical_barrier_to_nonradiative_capture_eV": 0.19, "emission_peak_if_radiative_eV": 0.96, "emission_width_at_300_K_eV": 0.6}}, "structure": {"cell": {"a": 4.595, "c": 22.526}, "sites": [["Ba", "6c", 0, 0, 0.2473], ["Se", "3a", 0, 0, 0], ["S", "3b", 0, 0, 0.5]], "relaxed_in": "r²SCAN+rVV10", "starting_structure": "a calculated one from the Alexandria database"}, "ground_state": {"method": "r²SCAN+rVV10", "program": "our DFT code", "energy_above_hull_meV_per_atom": 4, "magnetic_order": "none"}, "notes_on_the_results": {"notes": ["Aligned by the mean electrostatic potential, HSE06's valence-band top lies 0.35 eV below r²SCAN+rVV10's, and its conduction-band bottom 0.28 eV above r²SCAN+rVV10's, whose gap is 2.27 eV with the supercell's settings. Unless it is said below, a deep level stays put while those edges move, so its depth changes by that edge's shift.", "The level (+2/0) takes more than one electron at once (negative U), and there the charge +1 lies 0.11 eV higher. The level (0/−2) takes more than one electron at once (negative U), and there the charge −1 lies 0.26 eV higher with its hole self-trapped (and its self-interaction taken out).", "At a charge of −2, it has 4 Ba at 2.90 Å, 1 Se at 3.26 Å and 3 S at 3.27 Å. At a charge of 0, it has 1 S at 2.36 Å and 1 Se at 2.81 Å. At a charge of +2, it has 3 Se at 2.56 to 2.59 Å and 1 Ba at 2.95 Å, and one Ba atom has moved 0.8 Å away from it.", "These energies put the crystal 4 meV per atom above its competing phases of other formulas, which is within the functional's error, so it is taken as level with them, which narrows the chemical potentials' range or fixes them. From its element at 0 K, whatever else that would form, it costs 0.14 eV less.", "At a charge of +2 the defect can capture an electron from the conduction-band bottom, which frees 2.16 eV. The atoms then move, by 8.1 amu^½ Å in mass-weighted distance, and give 1.20 eV to phonons, so the emission peaks at 0.96 eV. Of that relaxation, 0.24 eV is the correction for the cell's size, mostly for the ions' polarisation beyond it. The motion and its forces are only those within the cell. By the forces that set off that motion, the phonons' mean energy is 18 meV, and so the Huang–Rhys factor is 67. That makes the band 0.34 eV wide at half its height in the cold, and 0.60 eV at 300 K. The two states' parabolas cross 0.19 eV up, which is the classical barrier to capture without light. Any error in HSE06's gap passes into these energies. This capture is at the level (+2/+1), 0.75 eV above the valence-band top and 2.16 eV below the conduction-band bottom. That isn't among the levels above, since the state at a charge of +1 misses being stable by 0.11 eV where it comes nearest. In that state, with one unpaired electron and 81% of the atoms' spin on three Se, it has 2 Se at 2.41 to 2.91 Å. Stiff modes rule the phonons' mean energy, so the Huang–Rhys factor is a lower bound. In our tests in GaN, this method's emission peaks were 0.15 to 0.9 eV too low.", "That near the conduction-band bottom, and at so high a charge, (0/−2) may not lie in the gap at all, given the error of the correction for the cell's size.", "With the Fermi level at the valence-band top, the formation energy is 4.61 eV at a charge of −1. By these runs that charge is never stable.", "The level (0/−2) lies inside r²SCAN's own conduction band, and would leave the gap if it moved with that edge to HSE06's. Each charge's spin was chosen at a k-point that splits degenerate levels, and in PBEsol unless another came close there, so a higher one may be the true one. Only its likeliest places were calculated, so a lower one may have been missed. Only the nearest neighbours are listed, so longer bonds may be left out. HSE06 often makes so wide a gap too narrow, by a few tenths of an eV or, in the widest, by over 2 eV, so levels may lie further from one edge or both than is given, and one just inside the true gap may be missed. The edges' error also passes into the formation energies of charged states, and of those with a shallow or localised carrier."], "on_the_method": {"known_error": "This sort of defect wasn't checked systematically, but donors' levels deeper than 0.1 eV were 0.4 eV from measured ones on average, and anion vacancies' 0.6 eV; formation energies were 0.5 eV off for Schottky and Frenkel pairs, nearly all in halides, and a like calculation of neutral oxygen vacancies was 0.8 eV off."}}, "run_times": {"this_property": ["Our DFT code, r²SCAN single point, 2 runs (4 atoms): 4 s (64 k-points) and 5 s (256 k-points) on 4 vCPUs (AMD EPYC).", "Our DFT code, r²SCAN single point with band energies, 2 runs (4 atoms, 64 k-points): 5 s (bands at 9 k-points) and 6 s (bands at 48 k-points) on 4 vCPUs (AMD EPYC).", "Our DFT code, HSE06 single point (4 atoms, 64 k-points): 10 s on 16 vCPUs (Intel Xeon).", "Our DFT code, r²SCAN single point with band energies (4 atoms, 196 k-points, bands at 4 k-points): 10 s on 4 vCPUs (Intel Xeon).", "Our DFT code, r²SCAN DFPT Γ-point phonons, permittivity and Born charges with their ground state (4 atoms, 108 k-points, further k-points of its own for the field's response): 57 s on 4 vCPUs (Intel Xeon).", "pydefect, finite-size charge corrections, 31 runs: 2 to 3 s each on 4 vCPUs (AMD EPYC), summing to 69 s.", "Its runs, timed or not, include those on the perfect crystal, and any on an element, but not those behind its hull of competing phases."]}}